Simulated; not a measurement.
{"formula": "La3Mo2O10", "space_group": "P1", "property": "spontaneous polarisation and its reversal", "method": {"name": "r²SCAN+U (U = 2.7 eV on Mo), with a search for a non-polar structure from which the Berry phase could be followed, at 0 K", "program": "The DFT code, with our own scripts for that search", "known_error": "The search can miss a real ferroelectric, as in our tests it did NaNO₂, which reverses by turning its groups."}, "notes": ["The remaining notes are on the crystal's structure and ground state.", "The gap in r²SCAN+U may be too narrow, but a U on Mo or W can also open a gap in a crystal that is really a metal.", "r²SCAN+U can choose the wrong magnetic order, or give one to a crystal that really has none.", "A U can give moments to a compound with one d electron that really has none, as it does the metal SrVO₃, and VO₂, whose ions really pair."], "caution": "The crystal's structure or ground state is in some doubt; see the notes after the results.", "values": {"spontaneous_polarisation_μC_per_cm2": null, "switching_barrier_upper_bound_meV_per_atom": null, "polar_well_depth_upper_bound_meV_per_atom": null, "ideal_switching_field_upper_bound_MV_per_cm": null}, "structure": {"cell": {"a": 5.535, "b": 6.474, "c": 7.045, "alpha": 83.44, "beta": 67.57, "gamma": 67.5}, "sites": [["La", "1a", 0, 0, 0], ["La", "1a", 0.2412, 0.4241, 0.2128], ["La", "1a", 0.6198, 0.216, 0.5926], ["Mo", "1a", 0.4391, 0.853, 0.3791], ["Mo", "1a", 0.8017, 0.5679, 0.8273], ["O", "1a", 0.1057, 0.378, 0.8891], ["O", "1a", 0.1176, 0.0571, 0.3198], ["O", "1a", 0.3618, 0.951, 0.6388], ["O", "1a", 0.3874, 0.5741, 0.4345], ["O", "1a", 0.4368, 0.7031, 0.0108], ["O", "1a", 0.5785, 0.1291, 0.2955], ["O", "1a", 0.666, 0.2957, 0.9007], ["O", "1a", 0.8085, 0.7143, 0.1947], ["O", "1a", 0.8523, 0.498, 0.5741], ["O", "1a", 0.8558, 0.8282, 0.7761]], "relaxed_in": "r²SCAN+U (U = 2.7 eV on Mo)", "starting_structure": "a calculated one from the Alexandria database"}, "ground_state": {"method": "r²SCAN+U", "program": "dft", "energy_above_hull_meV_per_atom": 47, "magnetic_order": "ferromagnetic", "kind_of_order_is_decided_in_this_method": false}, "notes_on_the_results": {"notes": ["No polarisation is given. It would be the change from a non-polar structure that lies halfway between the crystal and a copy with its whole polarisation reversed. No such structure was found in the crystal's own cell that the atoms could reach by moving directly, without colliding, by up to 1.2 Å each and 0.56 Å as a root mean square. A non-polar structure that leads to no such copy may still lie within those distances. Routes that move the atoms far, as a large turn of a group does, or that shear the cell much, as sliding layers do, aren't tried. Nor are those in which spins turn over, or electrons hop between atoms.", "The remaining notes are on the crystal's structure and ground state.", "Learned potentials relaxed some other structures of this formula and put them higher, and DFT didn't calculate them, so one may still be lower.", "The magnetic order is undecided, since the lowest states are too close to rank with confidence.", "The gap depends on the order: in r²SCAN+U and on the same k-points, another state, with opposed spins and no net moment, has a gap that is 0.07 eV wider."]}}